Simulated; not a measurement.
{"material": "amorphous Ti₀.₈Zr₀.₂O₂ on GaN", "family": "amorphous insulators on GaN and silicon carbide", "design": {"channel": "GaN", "host": "Ti", "guest": "Zr", "share": 0.2, "nitrogen": 0}, "what": "one periodic stack of amorphous Ti₀.₈Zr₀.₂O₂ and GaN(0001), with two interfaces", "formula": "Ga120Ti28Zr7H18N120O79", "method": "Quenched from the melt with the learned potential PET-MAD, and partly relaxed in r²SCAN with the channel's inner planes held. The barriers use this stack's line-up, HSE06 edges for the channel, and dielectric-dependent PBE0 edges for the vibrating glass. The channel is two mirrored halves, whose backs are capped with hydrogen and face each other across a gap.", "check_against_measurements": {"summary": "Barriers for holes were compared with 18 photoemission values from three groups, mostly of simple oxides on GaN. A change of insulator within one group's values was 0.63 eV off, against 1.03 eV for predicting no change, but among the metal oxides alone it was hardly better than predicting no change. Barriers for electrons failed the same check (1.6 eV off, no better than no change), and oxynitrides, the interface's own dipole and the other properties are unchecked.", "properties": {"barrier for holes": {"bar": "missed, with an error in a change of 0.63 eV, where 0.5 was allowed and predicting no change gives 1.03", "least_change_taken_as_resolved": "0.65 eV"}}, "failed": {"barrier for electrons": "an error in a change of 1.63 eV, against a bar of 0.50 and 1.60 for predicting no change"}}, "known_limit": "Against 12 measured cases on GaN and SiC, ten of this method's conduction edges were within about 0.8 eV, as often high as low. MgO's was about 3 eV too low, and that of an oxide of Al and Ti 1.5 eV too high. So a change in the barrier for electrons between insulators was no better than predicting none.", "caveats": ["By our own rule, a cell is partly crystallised if its cations' strongest Bragg peak is over half a perfect crystal's. Glassy ones have 0.15 to 0.4 of it, and some lie between.", "The hybrid's gaps of these glasses can miss those of real films by about 2 eV either way. Silica's is 9.9 eV against a measured 8.9 (Afanas'ev and Stesmans, 2000), and MgO's barriers on GaN are 2.3 eV for holes and 0.1 for electrons, against a measured 1.2 and 2.8 (Supardan and colleagues, 2019)."], "against_photoemission": "This very pair wasn't compared. In the check's TiO₂ on GaN, the insulator's conduction edge over the channel's valence edge is 0.53 eV above one group's measured value, and the barrier for holes is 0.34 eV above one group's measured value. This design may miss by another amount.", "quench_ps": 13.8, "partly_crystallised": false, "strongest_bragg_peak_of_the_cations": 0.29, "barriers_ev": {"electrons": 0.994, "holes": 0.632}, "r2scan_gap_at_one_k_point_ev": 1.982, "largest_force_left_ev_angstrom": 0.098, "structure_from_learned_potential": {"lattice_angstrom": [[9.567, 5.524, 0.0], [-9.567, 5.524, 0.0], [0.0, 0.0, 45.632]], "sites_fractional": [["Ga", 0.9971, 0.5008, 0.6139], ["Ga", 0.1652, 0.8354, 0.6136], ["Ga", 0.9962, 0.9963, 0.6152], ["Ga", 0.1641, 0.3343, 0.6142], ["Ga", 0.3327, 0.6711, 0.6155], ["Ga", 0.3273, 0.1705, 0.6178], ["Ga", 0.4974, 0.5002, 0.6144], ["Ga", 0.665, 0.8335, 0.6141], ["Ga", 0.4975, 0.0005, 0.6149], ["Ga", 0.6628, 0.3319, 0.6153], ["Ga", 0.8315, 0.6664, 0.6133], ["Ga", 0.8329, 0.1708, 0.6148], ["N", 0.1659, 0.6672, 0.6005], ["N", 0.3328, 0.0058, 0.602], ["N", 0.1606, 0.1654, 0.6012], ["N", 0.3316, 0.5025, 0.6016], ["N", 0.4998, 0.8354, 0.6004], ["N", 0.4957, 0.3315, 0.6012], ["N", 0.664, 0.6675, 0.6001], ["N", 0.8309, 0.0023, 0.6015], ["N", 0.6645, 0.1674, 0.6009], ["N", 0.8292, 0.4978, 0.6005], ["N", 0.9973, 0.8323, 0.5997], ["N", 0.9985, 0.3351, 0.6001], ["Ga", 0.1669, 0.6665, 0.5579], ["Ga", 0.3338, 0.0017, 0.5587], ["Ga", 0.1661, 0.1662, 0.5584], ["Ga", 0.3332, 0.5007, 0.5583], ["Ga", 0.5001, 0.8337, 0.5579], ["Ga", 0.4992, 0.3324, 0.5585], ["Ga", 0.6661, 0.6667, 0.5577], ["Ga", 0.8332, 0.0006, 0.5583], ["Ga", 0.6665, 0.1668, 0.5582], ["Ga", 0.8326, 0.4992, 0.5578], ["Ga", 0.9997, 0.8334, 0.5576], ["Ga", 0.9998, 0.3334, 0.5577], ["N", 0.0, 0.5, 0.5439], ["N", 0.1667, 0.8333, 0.5439], ["N", 0.0, 0.0, 0.5439], ["N", 0.1667, 0.3333, 0.5439], ["N", 0.3333, 0.6667, 0.5439], ["N", 0.3333, 0.1667, 0.5439], ["N", 0.5, 0.5, 0.5439], ["N", 0.6667, 0.8333, 0.5439], ["N", 0.5, 0.0, 0.5439], ["N", 0.6667, 0.3333, 0.5439], ["N", 0.8333, 0.6667, 0.5439], ["N", 0.8333, 0.1667, 0.5439], ["Ga", 0.0, 0.5, 0.501], ["Ga", 0.1667, 0.8333, 0.501], ["Ga", 0.0, 0.0, 0.501], ["Ga", 0.1667, 0.3333, 0.501], ["Ga", 0.3333, 0.6667, 0.501], ["Ga", 0.3333, 0.1667, 0.501], ["Ga", 0.5, 0.5, 0.501], ["Ga", 0.6667, 0.8333, 0.501], ["Ga", 0.5, 0.0, 0.501], ["Ga", 0.6667, 0.3333, 0.501], ["Ga", 0.8333, 0.6667, 0.501], ["Ga", 0.8333, 0.1667, 0.501], ["N", 0.1667, 0.6667, 0.487], ["N", 0.3333, 1.0, 0.487], ["N", 0.1667, 0.1667, 0.487], ["N", 0.3333, 0.5, 0.487], ["N", 0.5, 0.8333, 0.487], ["N", 0.5, 0.3333, 0.487], ["N", 0.6667, 0.6667, 0.487], ["N", 0.8333, 1.0, 0.487], ["N", 0.6667, 0.1667, 0.487], ["N", 0.8333, 0.5, 0.487], ["N", 0.0, 0.8333, 0.487], ["N", 1.0, 0.3333, 0.487], ["Ga", 0.1667, 0.6667, 0.4441], ["Ga", 0.3333, 1.0, 0.4441], ["Ga", 0.1667, 0.1667, 0.4441], ["Ga", 0.3333, 0.5, 0.4441], ["Ga", 0.5, 0.8333, 0.4441], ["Ga", 0.5, 0.3333, 0.4441], ["Ga", 0.6667, 0.6667, 0.4441], ["Ga", 0.8333, 1.0, 0.4441], ["Ga", 0.6667, 0.1667, 0.4441], ["Ga", 0.8333, 0.5, 0.4441], ["Ga", 0.0, 0.8333, 0.4441], ["Ga", 1.0, 0.3333, 0.4441], ["N", 0.0, 0.5, 0.4301], ["N", 0.1667, 0.8333, 0.4301], ["N", 0.0, 0.0, 0.4301], ["N", 0.1667, 0.3333, 0.4301], ["N", 0.3333, 0.6667, 0.4301], ["N", 0.3333, 0.1667, 0.4301], ["N", 0.5, 0.5, 0.4301], ["N", 0.6667, 0.8333, 0.4301], ["N", 0.5, 0.0, 0.4301], ["N", 0.6667, 0.3333, 0.4301], ["N", 0.8333, 0.6667, 0.4301], ["N", 0.8333, 0.1667, 0.4301], ["Ga", 0.0, 0.5, 0.3872], ["Ga", 0.1667, 0.8333, 0.3872], ["Ga", 0.0, 0.0, 0.3872], ["Ga", 0.1667, 0.3333, 0.3872], ["Ga", 0.3333, 0.6667, 0.3872], ["Ga", 0.3333, 0.1667, 0.3872], ["Ga", 0.5, 0.5, 0.3872], ["Ga", 0.6667, 0.8333, 0.3872], ["Ga", 0.5, 0.0, 0.3872], ["Ga", 0.6667, 0.3333, 0.3872], ["Ga", 0.8333, 0.6667, 0.3872], ["Ga", 0.8333, 0.1667, 0.3872], ["N", 0.1667, 0.6667, 0.3732], ["N", 0.3333, 1.0, 0.3732], ["N", 0.1667, 0.1667, 0.3732], ["N", 0.3333, 0.5, 0.3732], ["N", 0.5, 0.8333, 0.3732], ["N", 0.5, 0.3333, 0.3732], ["N", 0.6667, 0.6667, 0.3732], ["N", 0.8333, 1.0, 0.3732], ["N", 0.6667, 0.1667, 0.3732], ["N", 0.8333, 0.5, 0.3732], ["N", 0.0, 0.8333, 0.3732], ["N", 1.0, 0.3333, 0.3732], ["H", 0.3333, 1.0, 0.3508], ["H", 0.1667, 0.1667, 0.3508], ["H", 0.3333, 0.5, 0.3508], ["H", 0.5, 0.8333, 0.3508], ["H", 0.6667, 0.6667, 0.3508], ["H", 0.6667, 0.1667, 0.3508], ["H", 0.8333, 0.5, 0.3508], ["H", 0.0, 0.8333, 0.3508], ["H", 1.0, 0.3333, 0.3508], ["Ga", 0.0024, 0.4986, 0.002], ["Ga", 0.1639, 0.8301, 0.9994], ["Ga", 0.9966, 0.9918, 0.0033], ["Ga", 0.1655, 0.3297, 0.0006], ["Ga", 0.3301, 0.667, 0.9994], ["Ga", 0.3254, 0.1584, 0.9989], ["Ga", 0.4981, 0.497, 0.0067], ["Ga", 0.6659, 0.8347, 0.9987], ["Ga", 0.4982, 0.0016, 0.9965], ["Ga", 0.6686, 0.328, 0.9996], ["Ga", 0.8343, 0.6644, 0.0006], ["Ga", 0.8375, 0.1629, 0.9999], ["N", 0.1657, 0.6661, 0.015], ["N", 0.3325, 0.9971, 0.0136], ["N", 0.1646, 0.1625, 0.0153], ["N", 0.3327, 0.5003, 0.0141], ["N", 0.4984, 0.8346, 0.0122], ["N", 0.498, 0.3279, 0.0122], ["N", 0.6659, 0.666, 0.0131], ["N", 0.8309, 0.9951, 0.0153], ["N", 0.6673, 0.1619, 0.013], ["N", 0.8309, 0.4961, 0.0143], ["N", 0.998, 0.8256, 0.0155], ["N", 0.0003, 0.3312, 0.0145], ["Ga", 0.1667, 0.6673, 0.0572], ["Ga", 0.3335, 0.9991, 0.0562], ["Ga", 0.1668, 0.1662, 0.0573], ["Ga", 0.3316, 0.5004, 0.0575], ["Ga", 0.4999, 0.8344, 0.0557], ["Ga", 0.4996, 0.3305, 0.057], ["Ga", 0.6685, 0.6689, 0.0573], ["Ga", 0.8329, 0.9997, 0.0573], ["Ga", 0.6665, 0.165, 0.0561], ["Ga", 0.8332, 0.4995, 0.057], ["Ga", 0.0006, 0.8323, 0.0576], ["Ga", 0.9996, 0.3326, 0.0571], ["N", 0.0, 0.5, 0.0709], ["N", 0.1667, 0.8333, 0.0709], ["N", 0.0, 0.0, 0.0709], ["N", 0.1667, 0.3333, 0.0709], ["N", 0.3333, 0.6667, 0.0709], ["N", 0.3333, 0.1667, 0.0709], ["N", 0.5, 0.5, 0.0709], ["N", 0.6667, 0.8333, 0.0709], ["N", 0.5, 0.0, 0.0709], ["N", 0.6667, 0.3333, 0.0709], ["N", 0.8333, 0.6667, 0.0709], ["N", 0.8333, 0.1667, 0.0709], ["Ga", 0.0, 0.5, 0.1138], ["Ga", 0.1667, 0.8333, 0.1138], ["Ga", 0.0, 0.0, 0.1138], ["Ga", 0.1667, 0.3333, 0.1138], ["Ga", 0.3333, 0.6667, 0.1138], ["Ga", 0.3333, 0.1667, 0.1138], ["Ga", 0.5, 0.5, 0.1138], ["Ga", 0.6667, 0.8333, 0.1138], ["Ga", 0.5, 0.0, 0.1138], ["Ga", 0.6667, 0.3333, 0.1138], ["Ga", 0.8333, 0.6667, 0.1138], ["Ga", 0.8333, 0.1667, 0.1138], ["N", 0.1667, 0.6667, 0.1279], ["N", 0.3333, 1.0, 0.1279], ["N", 0.1667, 0.1667, 0.1279], ["N", 0.3333, 0.5, 0.1279], ["N", 0.5, 0.8333, 0.1279], ["N", 0.5, 0.3333, 0.1279], ["N", 0.6667, 0.6667, 0.1279], ["N", 0.8333, 1.0, 0.1279], ["N", 0.6667, 0.1667, 0.1279], ["N", 0.8333, 0.5, 0.1279], ["N", 0.0, 0.8333, 0.1279], ["N", 1.0, 0.3333, 0.1279], ["Ga", 0.1667, 0.6667, 0.1707], ["Ga", 0.3333, 1.0, 0.1707], ["Ga", 0.1667, 0.1667, 0.1707], ["Ga", 0.3333, 0.5, 0.1707], ["Ga", 0.5, 0.8333, 0.1707], ["Ga", 0.5, 0.3333, 0.1707], ["Ga", 0.6667, 0.6667, 0.1707], ["Ga", 0.8333, 1.0, 0.1707], ["Ga", 0.6667, 0.1667, 0.1707], ["Ga", 0.8333, 0.5, 0.1707], ["Ga", 0.0, 0.8333, 0.1707], ["Ga", 1.0, 0.3333, 0.1707], ["N", 0.0, 0.5, 0.1848], ["N", 0.1667, 0.8333, 0.1848], ["N", 0.0, 0.0, 0.1848], ["N", 0.1667, 0.3333, 0.1848], ["N", 0.3333, 0.6667, 0.1848], ["N", 0.3333, 0.1667, 0.1848], ["N", 0.5, 0.5, 0.1848], ["N", 0.6667, 0.8333, 0.1848], ["N", 0.5, 0.0, 0.1848], ["N", 0.6667, 0.3333, 0.1848], ["N", 0.8333, 0.6667, 0.1848], ["N", 0.8333, 0.1667, 0.1848], ["Ga", 0.0, 0.5, 0.2277], ["Ga", 0.1667, 0.8333, 0.2277], ["Ga", 0.0, 0.0, 0.2277], ["Ga", 0.1667, 0.3333, 0.2277], ["Ga", 0.3333, 0.6667, 0.2277], ["Ga", 0.3333, 0.1667, 0.2277], ["Ga", 0.5, 0.5, 0.2277], ["Ga", 0.6667, 0.8333, 0.2277], ["Ga", 0.5, 0.0, 0.2277], ["Ga", 0.6667, 0.3333, 0.2277], ["Ga", 0.8333, 0.6667, 0.2277], ["Ga", 0.8333, 0.1667, 0.2277], ["N", 0.1667, 0.6667, 0.2417], ["N", 0.3333, 1.0, 0.2417], ["N", 0.1667, 0.1667, 0.2417], ["N", 0.3333, 0.5, 0.2417], ["N", 0.5, 0.8333, 0.2417], ["N", 0.5, 0.3333, 0.2417], ["N", 0.6667, 0.6667, 0.2417], ["N", 0.8333, 1.0, 0.2417], ["N", 0.6667, 0.1667, 0.2417], ["N", 0.8333, 0.5, 0.2417], ["N", 0.0, 0.8333, 0.2417], ["N", 1.0, 0.3333, 0.2417], ["H", 0.3333, 1.0, 0.264], ["H", 0.1667, 0.1667, 0.264], ["H", 0.3333, 0.5, 0.264], ["H", 0.5, 0.8333, 0.264], ["H", 0.6667, 0.6667, 0.264], ["H", 0.6667, 0.1667, 0.264], ["H", 0.8333, 0.5, 0.264], ["H", 0.0, 0.8333, 0.264], ["H", 1.0, 0.3333, 0.264], ["O", 0.6334, 0.4867, 0.8004], ["O", 0.7482, 0.1612, 0.8231], ["Ti", 0.5529, 0.7762, 0.7573], ["O", 0.8833, 0.035, 0.7986], ["Zr", 0.6294, 0.1905, 0.9211], ["O", 0.9499, 0.7024, 0.7062], ["O", 0.8588, 0.1447, 0.9604], ["Ti", 0.7102, 0.6758, 0.7921], ["O", 0.8088, 0.6496, 0.6536], ["O", 0.2162, 0.6963, 0.8164], ["Zr", 0.1272, 0.1405, 0.9402], ["O", 0.5073, 0.4898, 0.6545], ["O", 0.7032, 0.0633, 0.91], ["O", 0.9987, 0.5028, 0.6547], ["Ti", 0.2303, 0.5879, 0.7897], ["O", 0.2563, 0.8076, 0.7108], ["O", 0.5188, 0.1381, 0.7105], ["O", 0.9107, 0.2323, 0.7594], ["O", 0.2966, 0.658, 0.9604], ["Ti", 0.8217, 0.8271, 0.6773], ["Ti", 0.7953, 0.6144, 0.7283], ["O", 0.8747, 0.4587, 0.8033], ["O", 0.9948, 0.6453, 0.9172], ["O", 0.7978, 0.9833, 0.8567], ["Ti", 0.1179, 0.3787, 0.8831], ["O", 0.9328, 0.2884, 0.8732], ["Ti", 0.6873, 0.3682, 0.8145], ["O", 0.2922, 0.1294, 0.9592], ["O", 0.0323, 0.219, 0.7014], ["Ti", 0.0163, 0.352, 0.6764], ["O", 0.0016, 0.6506, 0.8578], ["O", 0.49, 0.0396, 0.9563], ["O", 0.0826, 0.1581, 0.8395], ["O", 0.341, 0.4987, 0.7976], ["Ti", 0.2675, 0.6327, 0.7274], ["O", 0.046, 0.9259, 0.8569], ["Ti", 0.8559, 0.5034, 0.9429], ["O", 0.1598, 0.8271, 0.9588], ["O", 0.3627, 0.7148, 0.6552], ["Ti", 0.3427, 0.1239, 0.7899], ["O", 0.6546, 0.3268, 0.6569], ["O", 0.8014, 0.2638, 0.7066], ["O", 0.7779, 0.4012, 0.9081], ["Ti", 0.911, 0.9588, 0.8321], ["O", 0.6731, 0.8478, 0.9587], ["Ti", 0.6313, 0.2882, 0.7385], ["O", 0.2029, 0.0494, 0.7081], ["Zr", 0.3903, 0.4103, 0.7564], ["O", 0.6967, 0.242, 0.7728], ["Zr", 0.9564, 0.8139, 0.9263], ["O", 0.1266, 0.5257, 0.7002], ["Ti", 0.5153, 0.8337, 0.6763], ["O", 0.4893, 0.2875, 0.7586], ["O", 0.3755, 0.7369, 0.7654], ["O", 0.6471, 0.427, 0.7111], ["Zr", 0.836, 0.0971, 0.7206], ["O", 0.0018, 0.505, 0.9613], ["O", 0.3307, 0.9371, 0.8578], ["Ti", 0.7833, 0.9958, 0.9359], ["O", 0.6956, 0.3355, 0.9593], ["O", 0.1455, 0.3441, 0.6547], ["Ti", 0.1499, 0.1042, 0.8712], ["O", 0.1541, 0.9879, 0.9128], ["O", 0.8394, 0.211, 0.655], ["O", 0.8513, 0.9284, 0.7096], ["O", 0.8371, 0.6521, 0.9595], ["O", 0.558, 0.605, 0.754], ["Ti", 0.3258, 0.9991, 0.7196], ["Ti", 0.8471, 0.5607, 0.8788], ["O", 0.6188, 0.7809, 0.7934], ["O", 0.6249, 0.1675, 0.8725], ["O", 0.8115, 0.688, 0.896], ["O", 0.4373, 0.1261, 0.9072], ["O", 0.298, 0.8283, 0.915], ["O", 0.1541, 0.8268, 0.653], ["O", 0.914, 0.9772, 0.9149], ["Ti", 0.7732, 0.136, 0.8616], ["O", 0.6845, 0.9784, 0.7547], ["Ti", 0.6498, 0.4997, 0.673], ["O", 0.14, 0.2324, 0.8996], ["Ti", 0.7789, 0.1081, 0.7855], ["O", 0.6955, 0.6566, 0.6995], ["O", 0.9913, 0.9638, 0.9636], ["Ti", 0.1825, 0.6602, 0.9331], ["O", 0.4608, 0.7389, 0.7126], ["O", 0.2689, 0.2456, 0.7883], ["O", 0.8243, 0.4684, 0.7452], ["O", 0.6602, 0.0068, 0.6959], ["Ti", 0.1928, 0.3375, 0.8158], ["Ti", 0.4456, 0.1189, 0.8601], ["O", 0.8288, 0.7161, 0.7615], ["O", 0.7181, 0.4344, 0.8512], ["Ti", 0.2102, 0.2042, 0.6894], ["Zr", 0.1529, 0.8165, 0.8365], ["O", 0.2952, 0.1937, 0.6564], ["O", 0.2652, 0.4866, 0.7432], ["O", 0.1768, 0.3095, 0.9619], ["O", 0.5234, 0.0033, 0.6554], ["O", 0.3305, 0.3282, 0.7142], ["O", 0.0818, 0.3955, 0.8006], ["O", 0.2047, 0.9778, 0.8078], ["O", 0.6615, 0.8218, 0.6564], ["O", 0.3362, 0.0142, 0.7582], ["Ti", 0.3115, 0.9786, 0.9335], ["Ti", 0.9249, 0.4178, 0.7694], ["O", 0.1617, 0.5223, 0.9072], ["O", 0.2297, 0.4278, 0.8519], ["O", 0.8353, 0.7741, 0.8208], ["O", 0.1018, 0.5744, 0.7599], ["Zr", 0.088, 0.6838, 0.6817], ["Ti", 0.6656, 0.1706, 0.678], ["O", 0.3298, 0.1937, 0.8634], ["O", 0.9594, 0.9547, 0.6543], ["O", 0.4915, 0.1878, 0.8193]]}, "structure_after_r2scan": {"lattice_angstrom": [[9.567, 5.524, 0.0], [-9.567, 5.524, 0.0], [0.0, 0.0, 45.632]], "sites_fractional": [["Ga", 0.9996, 0.501, 0.6145], ["Ga", 0.1669, 0.8355, 0.6139], ["Ga", 0.9979, 0.9969, 0.6147], ["Ga", 0.1657, 0.3354, 0.6137], ["Ga", 0.3357, 0.6718, 0.6157], ["Ga", 0.3282, 0.1706, 0.6179], ["Ga", 0.501, 0.5003, 0.6151], ["Ga", 0.6671, 0.8339, 0.6139], ["Ga", 0.501, 0.0019, 0.6149], ["Ga", 0.6652, 0.3321, 0.6153], ["Ga", 0.8348, 0.6672, 0.6134], ["Ga", 0.8353, 0.1717, 0.6139], ["N", 0.1684, 0.6675, 0.6008], ["N", 0.3351, 0.0062, 0.6022], ["N", 0.1626, 0.1663, 0.601], ["N", 0.3358, 0.5038, 0.6018], ["N", 0.502, 0.8362, 0.6004], ["N", 0.4975, 0.3315, 0.6015], ["N", 0.6666, 0.6678, 0.6004], ["N", 0.8324, 0.0024, 0.6011], ["N", 0.6665, 0.1682, 0.6005], ["N", 0.8317, 0.4984, 0.6007], ["N", 0.9998, 0.8329, 0.5996], ["N", 0.0004, 0.3366, 0.5996], ["Ga", 0.167, 0.6665, 0.5582], ["Ga", 0.334, 0.0018, 0.5588], ["Ga", 0.1664, 0.1664, 0.5583], ["Ga", 0.3341, 0.5011, 0.5585], ["Ga", 0.5002, 0.8338, 0.558], ["Ga", 0.4993, 0.3324, 0.5587], ["Ga", 0.6665, 0.6666, 0.5579], ["Ga", 0.8334, 0.0005, 0.5581], ["Ga", 0.6665, 0.167, 0.5581], ["Ga", 0.8331, 0.4994, 0.558], ["Ga", 1.0, 0.8332, 0.5575], ["Ga", 0.0, 0.334, 0.5576], ["N", 0.0, 0.5, 0.5439], ["N", 0.1667, 0.8333, 0.5439], ["N", 0.0, 0.0, 0.5439], ["N", 0.1667, 0.3333, 0.5439], ["N", 0.3333, 0.6667, 0.5439], ["N", 0.3333, 0.1667, 0.5439], ["N", 0.5, 0.5, 0.5439], ["N", 0.6667, 0.8333, 0.5439], ["N", 0.5, 0.0, 0.5439], ["N", 0.6667, 0.3333, 0.5439], ["N", 0.8333, 0.6667, 0.5439], ["N", 0.8333, 0.1667, 0.5439], ["Ga", 0.0, 0.5, 0.501], ["Ga", 0.1667, 0.8333, 0.501], ["Ga", 0.0, 0.0, 0.501], ["Ga", 0.1667, 0.3333, 0.501], ["Ga", 0.3333, 0.6667, 0.501], ["Ga", 0.3333, 0.1667, 0.501], ["Ga", 0.5, 0.5, 0.501], ["Ga", 0.6667, 0.8333, 0.501], ["Ga", 0.5, 0.0, 0.501], ["Ga", 0.6667, 0.3333, 0.501], ["Ga", 0.8333, 0.6667, 0.501], ["Ga", 0.8333, 0.1667, 0.501], ["N", 0.1667, 0.6667, 0.487], ["N", 0.3333, 1.0, 0.487], ["N", 0.1667, 0.1667, 0.487], ["N", 0.3333, 0.5, 0.487], ["N", 0.5, 0.8333, 0.487], ["N", 0.5, 0.3333, 0.487], ["N", 0.6667, 0.6667, 0.487], ["N", 0.8333, 1.0, 0.487], ["N", 0.6667, 0.1667, 0.487], ["N", 0.8333, 0.5, 0.487], ["N", 0.0, 0.8333, 0.487], ["N", 1.0, 0.3333, 0.487], ["Ga", 0.1667, 0.6667, 0.4441], ["Ga", 0.3333, 1.0, 0.4441], ["Ga", 0.1667, 0.1667, 0.4441], ["Ga", 0.3333, 0.5, 0.4441], ["Ga", 0.5, 0.8333, 0.4441], ["Ga", 0.5, 0.3333, 0.4441], ["Ga", 0.6667, 0.6667, 0.4441], ["Ga", 0.8333, 1.0, 0.4441], ["Ga", 0.6667, 0.1667, 0.4441], ["Ga", 0.8333, 0.5, 0.4441], ["Ga", 0.0, 0.8333, 0.4441], ["Ga", 1.0, 0.3333, 0.4441], ["N", 0.0, 0.5, 0.4301], ["N", 0.1667, 0.8333, 0.4301], ["N", 0.0, 0.0, 0.4301], ["N", 0.1667, 0.3333, 0.4301], ["N", 0.3333, 0.6667, 0.4301], ["N", 0.3333, 0.1667, 0.4301], ["N", 0.5, 0.5, 0.4301], ["N", 0.6667, 0.8333, 0.4301], ["N", 0.5, 0.0, 0.4301], ["N", 0.6667, 0.3333, 0.4301], ["N", 0.8333, 0.6667, 0.4301], ["N", 0.8333, 0.1667, 0.4301], ["Ga", 0.0, 0.5, 0.3872], ["Ga", 0.1667, 0.8333, 0.3872], ["Ga", 0.0, 0.0, 0.3872], ["Ga", 0.1667, 0.3333, 0.3872], ["Ga", 0.3333, 0.6667, 0.3872], ["Ga", 0.3333, 0.1667, 0.3872], ["Ga", 0.5, 0.5, 0.3872], ["Ga", 0.6667, 0.8333, 0.3872], ["Ga", 0.5, 0.0, 0.3872], ["Ga", 0.6667, 0.3333, 0.3872], ["Ga", 0.8333, 0.6667, 0.3872], ["Ga", 0.8333, 0.1667, 0.3872], ["N", 0.1667, 0.6667, 0.3732], ["N", 0.3333, 1.0, 0.3732], ["N", 0.1667, 0.1667, 0.3732], ["N", 0.3333, 0.5, 0.3732], ["N", 0.5, 0.8333, 0.3732], ["N", 0.5, 0.3333, 0.3732], ["N", 0.6667, 0.6667, 0.3732], ["N", 0.8333, 1.0, 0.3732], ["N", 0.6667, 0.1667, 0.3732], ["N", 0.8333, 0.5, 0.3732], ["N", 0.0, 0.8333, 0.3732], ["N", 1.0, 0.3333, 0.3732], ["H", 0.3333, 1.0, 0.3508], ["H", 0.1667, 0.1667, 0.3508], ["H", 0.3333, 0.5, 0.3508], ["H", 0.5, 0.8333, 0.3508], ["H", 0.6667, 0.6667, 0.3508], ["H", 0.6667, 0.1667, 0.3508], ["H", 0.8333, 0.5, 0.3508], ["H", 0.0, 0.8333, 0.3508], ["H", 1.0, 0.3333, 0.3508], ["Ga", 0.0049, 0.5001, 0.0022], ["Ga", 0.1662, 0.8323, 0.9995], ["Ga", 0.0008, 0.9952, 0.0034], ["Ga", 0.1647, 0.3297, 0.0006], ["Ga", 0.332, 0.6682, 0.9991], ["Ga", 0.3295, 0.1609, 0.999], ["Ga", 0.4995, 0.4988, 0.0065], ["Ga", 0.6684, 0.8356, 0.998], ["Ga", 0.5006, 0.0028, 0.9971], ["Ga", 0.67, 0.3301, 0.9996], ["Ga", 0.8364, 0.6661, 0.0007], ["Ga", 0.8338, 0.165, 0.9985], ["N", 0.1681, 0.6681, 0.015], ["N", 0.3345, 0.9985, 0.0137], ["N", 0.1685, 0.1653, 0.0154], ["N", 0.333, 0.5002, 0.0139], ["N", 0.5015, 0.8353, 0.0122], ["N", 0.5006, 0.3306, 0.0127], ["N", 0.6678, 0.6673, 0.0132], ["N", 0.8333, 0.9994, 0.0142], ["N", 0.6671, 0.1642, 0.0136], ["N", 0.8336, 0.4981, 0.0144], ["N", 0.0001, 0.8278, 0.0156], ["N", 0.9986, 0.3302, 0.0143], ["Ga", 0.167, 0.6677, 0.0571], ["Ga", 0.3337, 0.9993, 0.0562], ["Ga", 0.1674, 0.1666, 0.0573], ["Ga", 0.3314, 0.5003, 0.0573], ["Ga", 0.5003, 0.8346, 0.0556], ["Ga", 0.4999, 0.3307, 0.057], ["Ga", 0.6688, 0.6692, 0.0572], ["Ga", 0.833, 0.0006, 0.0567], ["Ga", 0.6665, 0.1654, 0.0562], ["Ga", 0.8334, 0.4997, 0.0569], ["Ga", 0.0009, 0.8325, 0.0576], ["Ga", 0.9989, 0.332, 0.0569], ["N", 0.0, 0.5, 0.0709], ["N", 0.1667, 0.8333, 0.0709], ["N", 0.0, 0.0, 0.0709], ["N", 0.1667, 0.3333, 0.0709], ["N", 0.3333, 0.6667, 0.0709], ["N", 0.3333, 0.1667, 0.0709], ["N", 0.5, 0.5, 0.0709], ["N", 0.6667, 0.8333, 0.0709], ["N", 0.5, 0.0, 0.0709], ["N", 0.6667, 0.3333, 0.0709], ["N", 0.8333, 0.6667, 0.0709], ["N", 0.8333, 0.1667, 0.0709], ["Ga", 0.0, 0.5, 0.1138], ["Ga", 0.1667, 0.8333, 0.1138], ["Ga", 0.0, 0.0, 0.1138], ["Ga", 0.1667, 0.3333, 0.1138], ["Ga", 0.3333, 0.6667, 0.1138], ["Ga", 0.3333, 0.1667, 0.1138], ["Ga", 0.5, 0.5, 0.1138], ["Ga", 0.6667, 0.8333, 0.1138], ["Ga", 0.5, 0.0, 0.1138], ["Ga", 0.6667, 0.3333, 0.1138], ["Ga", 0.8333, 0.6667, 0.1138], ["Ga", 0.8333, 0.1667, 0.1138], ["N", 0.1667, 0.6667, 0.1279], ["N", 0.3333, 1.0, 0.1279], ["N", 0.1667, 0.1667, 0.1279], ["N", 0.3333, 0.5, 0.1279], ["N", 0.5, 0.8333, 0.1279], ["N", 0.5, 0.3333, 0.1279], ["N", 0.6667, 0.6667, 0.1279], ["N", 0.8333, 1.0, 0.1279], ["N", 0.6667, 0.1667, 0.1279], ["N", 0.8333, 0.5, 0.1279], ["N", 0.0, 0.8333, 0.1279], ["N", 1.0, 0.3333, 0.1279], ["Ga", 0.1667, 0.6667, 0.1707], ["Ga", 0.3333, 1.0, 0.1707], ["Ga", 0.1667, 0.1667, 0.1707], ["Ga", 0.3333, 0.5, 0.1707], ["Ga", 0.5, 0.8333, 0.1707], ["Ga", 0.5, 0.3333, 0.1707], ["Ga", 0.6667, 0.6667, 0.1707], ["Ga", 0.8333, 1.0, 0.1707], ["Ga", 0.6667, 0.1667, 0.1707], ["Ga", 0.8333, 0.5, 0.1707], ["Ga", 0.0, 0.8333, 0.1707], ["Ga", 1.0, 0.3333, 0.1707], ["N", 0.0, 0.5, 0.1848], ["N", 0.1667, 0.8333, 0.1848], ["N", 0.0, 0.0, 0.1848], ["N", 0.1667, 0.3333, 0.1848], ["N", 0.3333, 0.6667, 0.1848], ["N", 0.3333, 0.1667, 0.1848], ["N", 0.5, 0.5, 0.1848], ["N", 0.6667, 0.8333, 0.1848], ["N", 0.5, 0.0, 0.1848], ["N", 0.6667, 0.3333, 0.1848], ["N", 0.8333, 0.6667, 0.1848], ["N", 0.8333, 0.1667, 0.1848], ["Ga", 0.0, 0.5, 0.2277], ["Ga", 0.1667, 0.8333, 0.2277], ["Ga", 0.0, 0.0, 0.2277], ["Ga", 0.1667, 0.3333, 0.2277], ["Ga", 0.3333, 0.6667, 0.2277], ["Ga", 0.3333, 0.1667, 0.2277], ["Ga", 0.5, 0.5, 0.2277], ["Ga", 0.6667, 0.8333, 0.2277], ["Ga", 0.5, 0.0, 0.2277], ["Ga", 0.6667, 0.3333, 0.2277], ["Ga", 0.8333, 0.6667, 0.2277], ["Ga", 0.8333, 0.1667, 0.2277], ["N", 0.1667, 0.6667, 0.2417], ["N", 0.3333, 1.0, 0.2417], ["N", 0.1667, 0.1667, 0.2417], ["N", 0.3333, 0.5, 0.2417], ["N", 0.5, 0.8333, 0.2417], ["N", 0.5, 0.3333, 0.2417], ["N", 0.6667, 0.6667, 0.2417], ["N", 0.8333, 1.0, 0.2417], ["N", 0.6667, 0.1667, 0.2417], ["N", 0.8333, 0.5, 0.2417], ["N", 0.0, 0.8333, 0.2417], ["N", 1.0, 0.3333, 0.2417], ["H", 0.3333, 1.0, 0.264], ["H", 0.1667, 0.1667, 0.264], ["H", 0.3333, 0.5, 0.264], ["H", 0.5, 0.8333, 0.264], ["H", 0.6667, 0.6667, 0.264], ["H", 0.6667, 0.1667, 0.264], ["H", 0.8333, 0.5, 0.264], ["H", 0.0, 0.8333, 0.264], ["H", 1.0, 0.3333, 0.264], ["O", 0.6332, 0.4936, 0.8034], ["O", 0.751, 0.1244, 0.8227], ["Ti", 0.5596, 0.7652, 0.7584], ["O", 0.9049, 0.0161, 0.7984], ["Zr", 0.6545, 0.1899, 0.9222], ["O", 0.9637, 0.6842, 0.7091], ["O", 0.8165, 0.147, 0.9579], ["Ti", 0.724, 0.6809, 0.794], ["O", 0.8177, 0.6522, 0.6538], ["O", 0.2188, 0.6899, 0.8153], ["Zr", 0.1434, 0.1478, 0.9397], ["O", 0.5203, 0.4905, 0.6551], ["O", 0.7025, 0.0439, 0.9068], ["O", 0.0032, 0.5047, 0.6552], ["Ti", 0.2265, 0.5762, 0.7888], ["O", 0.2783, 0.8097, 0.7103], ["O", 0.5321, 0.1398, 0.7102], ["O", 0.9275, 0.2136, 0.7607], ["O", 0.3037, 0.6578, 0.9602], ["Ti", 0.8245, 0.8258, 0.6764], ["Ti", 0.8061, 0.6076, 0.7298], ["O", 0.8553, 0.4219, 0.8062], ["O", 0.0065, 0.6504, 0.9185], ["O", 0.8214, 0.9747, 0.8585], ["Ti", 0.1308, 0.3767, 0.8827], ["O", 0.9467, 0.2751, 0.8721], ["Ti", 0.6853, 0.3814, 0.8208], ["O", 0.3092, 0.1428, 0.9591], ["O", 0.0465, 0.214, 0.6999], ["Ti", 0.0231, 0.3544, 0.6771], ["O", 0.0197, 0.6523, 0.8591], ["O", 0.4969, 0.0351, 0.957], ["O", 0.103, 0.1551, 0.8399], ["O", 0.3436, 0.4905, 0.7963], ["Ti", 0.288, 0.63, 0.726], ["O", 0.0706, 0.9247, 0.8579], ["Ti", 0.8633, 0.5049, 0.944], ["O", 0.1674, 0.8337, 0.959], ["O", 0.3692, 0.7196, 0.6553], ["Ti", 0.3625, 0.1254, 0.7909], ["O", 0.6651, 0.3279, 0.6567], ["O", 0.829, 0.2679, 0.7051], ["O", 0.798, 0.4045, 0.9093], ["Ti", 0.9323, 0.951, 0.8335], ["O", 0.686, 0.8441, 0.9581], ["Ti", 0.6414, 0.2817, 0.74], ["O", 0.2112, 0.0349, 0.7076], ["Zr", 0.3992, 0.4036, 0.7573], ["O", 0.7091, 0.2103, 0.7675], ["Zr", 0.9742, 0.8227, 0.9283], ["O", 0.1411, 0.5269, 0.6996], ["Ti", 0.523, 0.8382, 0.6764], ["O", 0.509, 0.2909, 0.7619], ["O", 0.3776, 0.7256, 0.7645], ["O", 0.6633, 0.4249, 0.7114], ["Zr", 0.8512, 0.0952, 0.7205], ["O", 0.0101, 0.5058, 0.9616], ["O", 0.3651, 0.9362, 0.858], ["Ti", 0.7871, 0.9945, 0.9352], ["O", 0.7002, 0.3409, 0.9596], ["O", 0.1468, 0.354, 0.6531], ["Ti", 0.1725, 0.106, 0.8715], ["O", 0.1702, 0.9928, 0.9133], ["O", 0.8445, 0.2098, 0.6538], ["O", 0.8672, 0.9292, 0.7087], ["O", 0.8466, 0.6569, 0.9601], ["O", 0.5671, 0.6012, 0.7544], ["Ti", 0.343, 0.9984, 0.72], ["Ti", 0.8684, 0.5759, 0.881], ["O", 0.627, 0.7798, 0.795], ["O", 0.6539, 0.1824, 0.8724], ["O", 0.8351, 0.7074, 0.8974], ["O", 0.4608, 0.1224, 0.9078], ["O", 0.3036, 0.8274, 0.9151], ["O", 0.1565, 0.8264, 0.6531], ["O", 0.934, 0.9957, 0.9167], ["Ti", 0.785, 0.1213, 0.8613], ["O", 0.7007, 0.9596, 0.7535], ["Ti", 0.6627, 0.4992, 0.6738], ["O", 0.1663, 0.2401, 0.8994], ["Ti", 0.7922, 0.0798, 0.7857], ["O", 0.7136, 0.6571, 0.7006], ["O", 0.006, 0.9729, 0.9642], ["Ti", 0.1879, 0.6571, 0.9327], ["O", 0.4754, 0.7344, 0.7121], ["O", 0.281, 0.2389, 0.7889], ["O", 0.823, 0.4551, 0.7491], ["O", 0.6716, 0.0086, 0.696], ["Ti", 0.2039, 0.3341, 0.8163], ["Ti", 0.4694, 0.1186, 0.8618], ["O", 0.8373, 0.7124, 0.7629], ["O", 0.7235, 0.4574, 0.8563], ["Ti", 0.2165, 0.1918, 0.6913], ["Zr", 0.1794, 0.819, 0.8385], ["O", 0.2933, 0.1917, 0.6566], ["O", 0.2772, 0.4796, 0.7414], ["O", 0.1559, 0.3023, 0.9618], ["O", 0.5361, 0.008, 0.6551], ["O", 0.3414, 0.3119, 0.7163], ["O", 0.0843, 0.3829, 0.8026], ["O", 0.2295, 0.9767, 0.8095], ["O", 0.6639, 0.8209, 0.6561], ["O", 0.3534, 0.0179, 0.7586], ["Ti", 0.3265, 0.9805, 0.9339], ["Ti", 0.9156, 0.3887, 0.7719], ["O", 0.1676, 0.5212, 0.9069], ["O", 0.2433, 0.4292, 0.8521], ["O", 0.8503, 0.7656, 0.8233], ["O", 0.093, 0.5462, 0.7611], ["Zr", 0.1032, 0.6849, 0.682], ["Ti", 0.682, 0.1735, 0.6776], ["O", 0.3523, 0.1931, 0.8645], ["O", 0.9602, 0.9529, 0.6533], ["O", 0.5136, 0.1963, 0.8211]]}, "definitions": "The barrier for holes is the channel's valence edge less the insulator's, and that for electrons is the insulator's conduction edge less the channel's. By our own rule, the glass's valence edge passes over one filled level for every 20 anions, which in oxides usually puts it 0.2 to 0.7 eV under the highest, and with nitrogen can put it further. Its conduction edge passes over up to as many empty levels that are spread over fewer than ten atoms.", "run_times": ["r²SCAN and HSE06 on the channel's crystal (4 atoms): 11 s on 16 vCPUs (Intel Xeon).", "melt, quench and vibrations of the glass with PET-MAD, 6 runs (105 atoms): 916 to 2,461 s each on 4 vCPUs (AMD EPYC, Intel Xeon).", "r²SCAN relaxation of the glass in the DFT code, 6 runs (105 atoms): 199 to 940 s each on 16 vCPUs (AMD EPYC, Intel Xeon).", "levels of the glass in the DFT code, once with HSE06 and twice with dielectric-dependent PBE0, 6 runs (105 atoms): 274 to 733 s each on 16 vCPUs (AMD EPYC, Intel Xeon).", "melt and quench of the insulator on the channel with PET-MAD, 10 runs (282 atoms): 543 to 1,715 s each on 16 vCPUs (AMD EPYC, Intel Xeon).", "r²SCAN relaxation of the stack in the DFT code, 10 runs (372 atoms): 385 to 1,401 s each on 16 vCPUs (Intel Xeon)."]}